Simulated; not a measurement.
{"material": "amorphous Al₁O₀.₆N₀.₆ on monolayer WSe₂", "family": "amorphous insulators on monolayer channels", "design": {"channel": "WSe2", "host": "Al", "guest": null, "share": 0.3, "nitrogen": 0.5}, "what": "one periodic stack of amorphous Al₁O₀.₆N₀.₆ and monolayer WSe₂, with two interfaces", "formula": "Al74W12H8N46O46Se24", "method": "A stack is periodic, with one perfect trigonal prismatic sheet of 12 formula units between the two faces of a film of the insulator. The film was melted and quenched alone by the learned potential PET-MAD, with every mass set to 25 u, and four hydrogens on each face, which extra anions balance (two H₂O in an oxide). Restraints kept it within 21 Å, the anions apart, and each hydrogen on an anion near its face. That potential, with D3's dispersion, laid the sheet on the film and set the stack's height. Then r²SCAN+rVV10 relaxed its atoms for up to about eight steps at Γ, and r²SCAN at one other k-point lined up the sheet and the film's middle by the potentials at their atoms. The insulator's edges are medians over 6 cells of the glass alone, which PET-MAD quenched and r²SCAN relaxed. They are from PBE0 with 1/ε∞ of exact exchange, in one snapshot of PET-MAD's zero-point and 300 K vibrations. The sheet is cut from the 2H crystal, as r²SCAN+rVV10 relaxes that. Its edges are the free sheet's in HSE06, each moved as spin–orbit coupling moves r²SCAN's. The code is our DFT code, but for the crystal, the spin–orbit shifts and the glass's ε∞, which are VASP's.", "check_against_measurements": {"summary": "This method failed its check, against 20 barriers for holes by photoemission on MoS₂ and WS₂ of one or more layers. A change of insulator was 1.31 eV off (root mean square), where 0.5 was allowed and predicting no change gives 1.28. The values were 1.0 eV off, and the worst, one each of TiO₂ and ZnO, 2.5 eV. Three changes of channel on silica were 0.95 eV off, against 0.57. Six conduction edges by internal photoemission were from 0.4 eV too low to 1.4 eV too high. These figures are from before hydrogen was tethered to the anions in the melt. The channel's gap, which the barrier for electrons subtracts, is unchecked, as are the density, the permittivity and the bonds.", "properties": {}}, "caveats": ["The barriers rest on the dipoles of the film's faces, which the potential and the assumed amount of hydrogen set, and the standard errors leave that out. The potential feels no long-range field, and nothing keeps a film unpolarised. So a stack's barriers are for the film's middle, between faces whose own can differ by 2 eV. An insulator that is grown on a sheet may meet it quite differently, and its screening of the sheet's gap isn't included.", "A stack has a gap if r²SCAN gives it over 0.3 eV at its one k-point. The others are averaged in, and the mean is unsound if they are the majority.", "By our own rule, a cell is partly crystallised if its cations' strongest Bragg peak is over half a perfect crystal's. Glassy ones have 0.15 to 0.4 of it, and some lie between.", "The hybrid's gaps of these glasses can miss those of real films by about 2 eV either way. Silica's is 9.9 eV against a measured 8.9 (Afanas'ev and Stesmans, 2000).", "The quick quench leaves defects in some films, such as molecules of water, or silicon with under four anions."], "this_stack": {"electron_barrier_ev": 1.349, "hole_barrier_ev": 1.586, "r2scan_gap_at_one_k_point_ev": 1.523}, "mean_of_all_stacks": {"electron_barrier_ev": 1.141, "hole_barrier_ev": 1.794, "percent_with_a_gap": 100.0}, "partly_crystallised": false, "strongest_bragg_peak_of_the_cations": 0.273, "closest_pair_across_without_hydrogen": {"atoms": "Se–N", "angstrom": 3.04}, "hydrogens_on_no_anion": 0, "oxygens_with_two_or_more_hydrogens": 0, "quench_ps": 15.0, "structure_from_learned_potential": {"lattice_angstrom": [[11.424, 0.0, 0.0], [-5.712, 9.894, 0.0], [0.0, 0.0, 27.675]], "sites_fractional": [["W", 0.158, 0.6796, 0.0648], ["Se", 0.8251, 0.344, 0.0041], ["Se", 0.823, 0.3447, 0.1236], ["W", 0.3243, 0.0115, 0.0642], ["Se", 0.9917, 0.6779, 0.0039], ["Se", 0.9875, 0.6787, 0.1229], ["W", 0.1572, 0.1779, 0.0644], ["Se", 0.8236, 0.845, 0.0036], ["Se", 0.8243, 0.8449, 0.1241], ["W", 0.3258, 0.5116, 0.0653], ["Se", 0.9913, 0.1788, 0.0041], ["Se", 0.9906, 0.1773, 0.1248], ["W", 0.4915, 0.8447, 0.0645], ["Se", 0.1592, 0.5128, 0.0065], ["Se", 0.1573, 0.5114, 0.1249], ["W", 0.4905, 0.3446, 0.0642], ["Se", 0.1585, 0.0125, 0.0038], ["Se", 0.157, 0.0107, 0.1242], ["W", 0.6572, 0.6781, 0.0641], ["Se", 0.3236, 0.3452, 0.0043], ["Se", 0.3242, 0.3436, 0.1248], ["W", 0.8244, 0.0117, 0.0642], ["Se", 0.49, 0.6774, 0.0044], ["Se", 0.4923, 0.679, 0.1251], ["W", 0.6568, 0.177, 0.0641], ["Se", 0.3246, 0.8444, 0.0044], ["Se", 0.3255, 0.846, 0.1245], ["W", 0.8228, 0.511, 0.0636], ["Se", 0.4909, 0.178, 0.0041], ["Se", 0.4907, 0.1779, 0.1244], ["W", 0.9908, 0.846, 0.0634], ["Se", 0.6564, 0.5109, 0.0038], ["Se", 0.6571, 0.5114, 0.1242], ["W", 0.9908, 0.3437, 0.0648], ["Se", 0.6577, 0.011, 0.004], ["Se", 0.6579, 0.0114, 0.1246], ["O", 0.7269, 0.6852, 0.6487], ["O", 0.2156, 0.5378, 0.2676], ["N", 0.6264, 0.931, 0.6515], ["Al", 0.325, 0.7426, 0.6915], ["Al", 0.6956, 0.1054, 0.8037], ["N", 0.9504, 0.5312, 0.8036], ["N", 0.3469, 0.2387, 0.4245], ["Al", 0.0481, 0.2224, 0.3537], ["Al", 0.0094, 0.7182, 0.4255], ["O", 0.5711, 0.9533, 0.4541], ["N", 0.3311, 0.6944, 0.6254], ["Al", 0.722, 0.5642, 0.5021], ["O", 0.5342, 0.128, 0.6057], ["Al", 0.8936, 0.9081, 0.7918], ["N", 0.9536, 0.491, 0.565], ["O", 0.1936, 0.5164, 0.3657], ["Al", 0.3206, 0.2277, 0.357], ["Al", 0.4323, 0.4272, 0.4422], ["Al", 0.1454, 0.4357, 0.7325], ["Al", 0.2284, 0.577, 0.4301], ["Al", 0.3977, 0.3497, 0.7171], ["Al", 0.7437, 0.025, 0.601], ["Al", 0.4735, 0.1905, 0.8002], ["N", 0.5902, 0.9545, 0.5571], ["N", 0.5964, 0.2071, 0.4171], ["Al", 0.0474, 0.5012, 0.2552], ["N", 0.3162, 0.1956, 0.5646], ["O", 0.2994, 0.4638, 0.4543], ["Al", 0.9459, 0.3814, 0.6092], ["Al", 0.5845, 0.2257, 0.3503], ["Al", 0.204, 0.0362, 0.4214], ["Al", 0.237, 0.822, 0.496], ["Al", 0.704, 0.2825, 0.4722], ["N", 0.0663, 0.7237, 0.6357], ["O", 0.0572, 0.9598, 0.5254], ["O", 0.7778, 0.8169, 0.3782], ["N", 0.7344, 0.8248, 0.7499], ["Al", 0.5576, 0.5343, 0.6387], ["Al", 0.8337, 0.5062, 0.3343], ["Al", 0.612, 0.7813, 0.8049], ["N", 0.8127, 0.7113, 0.4611], ["N", 0.2427, 0.7876, 0.3103], ["O", 0.8866, 0.4184, 0.6647], ["Al", 0.4429, 0.1632, 0.4536], ["Al", 0.6877, 0.9171, 0.51], ["O", 0.9392, 0.8997, 0.681], ["N", 0.9883, 0.2885, 0.7123], ["Al", 0.5635, 0.5132, 0.7779], ["O", 0.3554, 0.4227, 0.6369], ["N", 0.8944, 0.2383, 0.8194], ["N", 0.4375, 0.3229, 0.7812], ["Al", 0.0742, 0.7413, 0.2784], ["N", 0.354, 0.9159, 0.668], ["O", 0.3052, 0.7207, 0.4809], ["Al", 0.8367, 0.2448, 0.294], ["N", 0.829, 0.676, 0.5572], ["O", 0.9647, 0.0439, 0.3383], ["N", 0.1277, 0.6776, 0.2242], ["O", 0.8639, 0.195, 0.6257], ["N", 0.1585, 0.6017, 0.7173], ["N", 0.4449, 0.558, 0.3113], ["Al", 0.4779, 0.5845, 0.5301], ["Al", 0.318, 0.4684, 0.8023], ["Al", 0.5092, 0.6743, 0.3623], ["O", 0.4675, 0.8132, 0.7328], ["O", 0.7737, 0.8735, 0.8408], ["O", 0.7243, 0.5832, 0.7978], ["O", 0.6385, 0.2019, 0.6823], ["N", 0.5863, 0.4073, 0.606], ["Al", 0.2661, 0.4675, 0.3172], ["Al", 0.2376, 0.034, 0.5349], ["Al", 0.0345, 0.2459, 0.6548], ["O", 0.0874, 0.4729, 0.4741], ["Al", 0.1423, 0.6316, 0.3475], ["O", 0.0388, 0.2308, 0.4154], ["N", 0.3896, 0.2116, 0.6766], ["O", 0.1389, 0.6836, 0.4061], ["N", 0.4854, 0.6067, 0.8067], ["O", 0.9987, 0.307, 0.3137], ["O", 0.5431, 0.2039, 0.5117], ["Al", 0.251, 0.8107, 0.6136], ["O", 0.1662, 0.4876, 0.801], ["Al", 0.8807, 0.15, 0.4411], ["O", 0.2083, 0.3167, 0.84], ["O", 0.1237, 0.1595, 0.6562], ["N", 0.2591, 0.3693, 0.7426], ["N", 0.994, 0.5665, 0.3062], ["Al", 0.9762, 0.5205, 0.5015], ["Al", 0.9982, 0.5824, 0.689], ["Al", 0.1695, 0.9116, 0.7913], ["Al", 0.825, 0.361, 0.8178], ["Al", 0.1307, 0.6228, 0.7877], ["N", 0.7464, 0.059, 0.2857], ["O", 0.2984, 0.495, 0.5453], ["O", 0.9855, 0.823, 0.8044], ["N", 0.819, 0.9398, 0.5686], ["O", 0.8133, 0.2245, 0.4776], ["N", 0.2421, 0.8005, 0.7982], ["O", 0.7494, 0.3211, 0.3245], ["N", 0.848, 0.9935, 0.4725], ["N", 0.5545, 0.6634, 0.5889], ["N", 0.0252, 0.0831, 0.7707], ["Al", 0.7943, 0.7402, 0.7054], ["N", 0.7464, 0.0888, 0.7401], ["Al", 0.2294, 0.2129, 0.796], ["O", 0.5497, 0.5083, 0.7072], ["N", 0.5123, 0.0365, 0.3403], ["N", 0.2711, 0.0815, 0.822], ["O", 0.9003, 0.3453, 0.2365], ["Al", 0.3276, 0.9533, 0.3358], ["Al", 0.0453, 0.9433, 0.3432], ["Al", 0.5547, 0.2672, 0.6436], ["Al", 0.07, 0.0479, 0.7096], ["N", 0.6462, 0.2317, 0.8184], ["O", 0.1081, 0.397, 0.6216], ["Al", 0.5463, 0.4873, 0.3309], ["N", 0.2913, 0.9995, 0.4698], ["O", 0.2205, 0.2942, 0.3343], ["Al", 0.6548, 0.913, 0.7169], ["Al", 0.5619, 0.9385, 0.2954], ["N", 0.238, 0.0419, 0.3521], ["O", 0.5988, 0.8434, 0.3376], ["Al", 0.0437, 0.8226, 0.6855], ["Al", 0.2953, 0.2405, 0.626], ["Al", 0.2822, 0.5151, 0.6081], ["Al", 0.4877, 0.0383, 0.5516], ["O", 0.7912, 0.456, 0.4856], ["Al", 0.9317, 0.6224, 0.5905], ["N", 0.051, 0.7104, 0.4914], ["O", 0.7218, 0.5658, 0.3242], ["N", 0.4848, 0.3008, 0.3247], ["N", 0.1659, 0.9622, 0.7247], ["Al", 0.5369, 0.0299, 0.656], ["Al", 0.4912, 0.3262, 0.5505], ["N", 0.032, 0.8954, 0.4106], ["N", 0.5562, 0.5453, 0.3968], ["Al", 0.869, 0.8772, 0.4334], ["Al", 0.9252, 0.1685, 0.7627], ["Al", 0.8895, 0.6426, 0.7852], ["Al", 0.5124, 0.7966, 0.6041], ["O", 0.8696, 0.5886, 0.3921], ["Al", 0.7487, 0.7597, 0.5904], ["O", 0.5727, 0.9238, 0.8139], ["O", 0.0071, 0.8386, 0.2944], ["Al", 0.0654, 0.343, 0.846], ["Al", 0.9644, 0.0511, 0.5269], ["Al", 0.4182, 0.8901, 0.7814], ["Al", 0.7421, 0.6424, 0.3937], ["O", 0.4612, 0.8468, 0.2476], ["Al", 0.4646, 0.782, 0.4576], ["O", 0.7708, 0.0806, 0.3865], ["Al", 0.2969, 0.724, 0.2563], ["Al", 0.8071, 0.2421, 0.6954], ["N", 0.2968, 0.9112, 0.5565], ["Al", 0.7794, 0.961, 0.3439], ["N", 0.9151, 0.6705, 0.7185], ["Al", 0.6062, 0.0495, 0.4013], ["O", 0.5627, 0.7398, 0.4946], ["O", 0.4074, 0.6988, 0.4038], ["O", 0.4396, 0.0509, 0.7581], ["Al", 0.1686, 0.3851, 0.5004], ["N", 0.5308, 0.4637, 0.5037], ["Al", 0.3392, 0.0433, 0.7053], ["N", 0.0689, 0.4075, 0.9048], ["Al", 0.9482, 0.7842, 0.5104], ["O", 0.0634, 0.2261, 0.5257], ["H", 0.7811, 0.0389, 0.2545], ["H", 0.8564, 0.3344, 0.2054], ["H", 0.4682, 0.2767, 0.2889], ["H", 0.1226, 0.697, 0.1889], ["H", 0.7873, 0.8664, 0.8747], ["H", 0.2564, 0.0749, 0.8586], ["H", 0.0011, 0.4331, 0.9165], ["H", 0.1604, 0.4755, 0.918]]}, "structure_after_r2scan": {"lattice_angstrom": [[11.424, 0.0, 0.0], [-5.712, 9.894, 0.0], [0.0, 0.0, 27.675]], "sites_fractional": [["W", 0.1083, 0.6976, 0.0647], ["Se", 0.7747, 0.3629, 0.0031], ["Se", 0.7746, 0.3625, 0.1235], ["W", 0.2754, 0.0301, 0.0636], ["Se", 0.9424, 0.6966, 0.0036], ["Se", 0.9402, 0.6967, 0.1245], ["W", 0.1079, 0.1965, 0.0631], ["Se", 0.7749, 0.8627, 0.0032], ["Se", 0.7745, 0.863, 0.124], ["W", 0.2764, 0.5294, 0.0634], ["Se", 0.9411, 0.1956, 0.0025], ["Se", 0.9417, 0.1955, 0.1239], ["W", 0.4417, 0.8626, 0.0638], ["Se", 0.1086, 0.5322, 0.0049], ["Se", 0.1083, 0.5261, 0.1231], ["W", 0.4416, 0.3627, 0.0634], ["Se", 0.1081, 0.0293, 0.0032], ["Se", 0.1083, 0.0302, 0.1238], ["W", 0.6078, 0.6961, 0.0637], ["Se", 0.2751, 0.3628, 0.0027], ["Se", 0.275, 0.3623, 0.1238], ["W", 0.7752, 0.0297, 0.0636], ["Se", 0.4419, 0.6967, 0.0031], ["Se", 0.4414, 0.6958, 0.1243], ["W", 0.6076, 0.1955, 0.0634], ["Se", 0.2745, 0.8625, 0.0036], ["Se", 0.2768, 0.8651, 0.1243], ["W", 0.7751, 0.5303, 0.0637], ["Se", 0.4415, 0.196, 0.003], ["Se", 0.4418, 0.1966, 0.1239], ["W", 0.9414, 0.8629, 0.0637], ["Se", 0.6085, 0.5299, 0.0032], ["Se", 0.6077, 0.5294, 0.1239], ["W", 0.9408, 0.3609, 0.0632], ["Se", 0.6079, 0.029, 0.0032], ["Se", 0.6085, 0.0295, 0.1241], ["O", 0.7386, 0.6833, 0.6493], ["O", 0.2268, 0.5344, 0.2678], ["N", 0.6402, 0.928, 0.6519], ["Al", 0.3365, 0.7397, 0.6919], ["Al", 0.7084, 0.102, 0.8044], ["N", 0.9642, 0.5274, 0.8045], ["N", 0.353, 0.2333, 0.4238], ["Al", 0.0538, 0.222, 0.3486], ["Al", 0.0195, 0.7155, 0.4257], ["O", 0.5786, 0.9502, 0.4539], ["N", 0.3428, 0.6914, 0.6258], ["Al", 0.7318, 0.5601, 0.5024], ["O", 0.5456, 0.1238, 0.606], ["Al", 0.9068, 0.9039, 0.7927], ["N", 0.9619, 0.4864, 0.5653], ["O", 0.2042, 0.5132, 0.3653], ["Al", 0.3261, 0.2251, 0.3562], ["Al", 0.441, 0.4224, 0.4422], ["Al", 0.1586, 0.4311, 0.7331], ["Al", 0.2394, 0.5737, 0.43], ["Al", 0.4109, 0.3458, 0.7181], ["Al", 0.7558, 0.0222, 0.601], ["Al", 0.4868, 0.1865, 0.8014], ["N", 0.602, 0.9515, 0.5574], ["N", 0.604, 0.204, 0.4168], ["Al", 0.0521, 0.4823, 0.2601], ["N", 0.3275, 0.1917, 0.5652], ["O", 0.3089, 0.4599, 0.4544], ["Al", 0.9582, 0.3788, 0.6097], ["Al", 0.5893, 0.2202, 0.3502], ["Al", 0.2119, 0.0327, 0.4206], ["Al", 0.2468, 0.8183, 0.4956], ["Al", 0.7127, 0.2782, 0.4719], ["N", 0.0778, 0.7199, 0.6362], ["O", 0.0675, 0.957, 0.5248], ["O", 0.7827, 0.8122, 0.3782], ["N", 0.7469, 0.8207, 0.7508], ["Al", 0.5701, 0.5305, 0.639], ["Al", 0.8423, 0.4991, 0.3365], ["Al", 0.6246, 0.7763, 0.8058], ["N", 0.8223, 0.7083, 0.4613], ["N", 0.2471, 0.7834, 0.3095], ["O", 0.8997, 0.4152, 0.6656], ["Al", 0.4506, 0.1594, 0.4535], ["Al", 0.6992, 0.9142, 0.5103], ["O", 0.9526, 0.8974, 0.6818], ["N", 0.0012, 0.2837, 0.7127], ["Al", 0.5774, 0.5088, 0.7791], ["O", 0.3687, 0.4203, 0.637], ["N", 0.9083, 0.2355, 0.8206], ["N", 0.451, 0.319, 0.782], ["Al", 0.0756, 0.7297, 0.2788], ["N", 0.3662, 0.9127, 0.6681], ["O", 0.3154, 0.7169, 0.4808], ["Al", 0.8361, 0.2386, 0.2911], ["N", 0.8393, 0.6721, 0.5574], ["O", 0.9701, 0.0407, 0.3355], ["N", 0.1254, 0.6625, 0.2252], ["O", 0.8769, 0.1918, 0.6257], ["N", 0.171, 0.5976, 0.7182], ["N", 0.4606, 0.558, 0.3111], ["Al", 0.4895, 0.5818, 0.5304], ["Al", 0.3314, 0.4637, 0.8033], ["Al", 0.5232, 0.6725, 0.3625], ["O", 0.4802, 0.8108, 0.7327], ["O", 0.7863, 0.8671, 0.8419], ["O", 0.7379, 0.5777, 0.7988], ["O", 0.6517, 0.1977, 0.6826], ["N", 0.5988, 0.4035, 0.6063], ["Al", 0.283, 0.4694, 0.3169], ["Al", 0.2478, 0.0307, 0.5347], ["Al", 0.0471, 0.2426, 0.6548], ["O", 0.098, 0.4705, 0.4741], ["Al", 0.1529, 0.6296, 0.348], ["O", 0.042, 0.2306, 0.4101], ["N", 0.4028, 0.2083, 0.6772], ["O", 0.1513, 0.6832, 0.4063], ["N", 0.4991, 0.6012, 0.8084], ["O", 0.0045, 0.3065, 0.3065], ["O", 0.5523, 0.1992, 0.5117], ["Al", 0.2626, 0.8081, 0.6138], ["O", 0.1803, 0.4836, 0.8017], ["Al", 0.8892, 0.1472, 0.4391], ["O", 0.2223, 0.312, 0.8409], ["O", 0.1364, 0.1564, 0.6568], ["N", 0.2715, 0.364, 0.7436], ["N", 0.002, 0.5591, 0.3087], ["Al", 0.985, 0.5163, 0.5015], ["Al", 0.0111, 0.5792, 0.69], ["Al", 0.1832, 0.9079, 0.7921], ["Al", 0.8383, 0.3575, 0.8188], ["Al", 0.1445, 0.6185, 0.7883], ["N", 0.7499, 0.0539, 0.2841], ["O", 0.31, 0.4939, 0.5458], ["O", 0.999, 0.819, 0.8053], ["N", 0.8307, 0.937, 0.568], ["O", 0.8231, 0.2215, 0.4764], ["N", 0.2557, 0.7964, 0.7989], ["O", 0.7549, 0.3145, 0.3249], ["N", 0.8585, 0.9918, 0.4718], ["N", 0.5665, 0.6601, 0.5892], ["N", 0.0377, 0.0788, 0.7719], ["Al", 0.8075, 0.7374, 0.7058], ["N", 0.7601, 0.0861, 0.7409], ["Al", 0.2441, 0.2094, 0.7967], ["O", 0.5623, 0.5051, 0.7081], ["N", 0.5163, 0.0309, 0.3403], ["N", 0.2855, 0.0779, 0.8232], ["O", 0.897, 0.3425, 0.2349], ["Al", 0.3318, 0.949, 0.335], ["Al", 0.0505, 0.9388, 0.342], ["Al", 0.5684, 0.2637, 0.6439], ["Al", 0.0831, 0.0455, 0.7105], ["N", 0.66, 0.2286, 0.8198], ["O", 0.1202, 0.3937, 0.6217], ["Al", 0.5573, 0.4835, 0.331], ["N", 0.2998, 0.9951, 0.4689], ["O", 0.2277, 0.2928, 0.3319], ["Al", 0.668, 0.9099, 0.7174], ["Al", 0.5651, 0.9324, 0.2946], ["N", 0.2432, 0.039, 0.3509], ["O", 0.6055, 0.8396, 0.3364], ["Al", 0.0567, 0.8198, 0.6861], ["Al", 0.3082, 0.2379, 0.6266], ["Al", 0.2945, 0.5121, 0.6088], ["Al", 0.4992, 0.0351, 0.5517], ["O", 0.8001, 0.4516, 0.4858], ["Al", 0.9416, 0.6183, 0.5911], ["N", 0.0605, 0.7068, 0.4916], ["O", 0.7324, 0.5605, 0.3256], ["N", 0.491, 0.2963, 0.3242], ["N", 0.1792, 0.9596, 0.7257], ["Al", 0.5498, 0.0265, 0.6562], ["Al", 0.5026, 0.3224, 0.551], ["N", 0.0397, 0.8918, 0.4096], ["N", 0.5652, 0.5392, 0.3969], ["Al", 0.8771, 0.8731, 0.4331], ["Al", 0.939, 0.1657, 0.7639], ["Al", 0.903, 0.6388, 0.786], ["Al", 0.5242, 0.7932, 0.6045], ["O", 0.8785, 0.5826, 0.3938], ["Al", 0.7607, 0.7572, 0.5907], ["O", 0.5858, 0.9199, 0.8145], ["O", 0.0117, 0.8304, 0.2942], ["Al", 0.0805, 0.3398, 0.8469], ["Al", 0.9758, 0.0491, 0.526], ["Al", 0.4318, 0.8867, 0.7819], ["Al", 0.7511, 0.6369, 0.3945], ["O", 0.4624, 0.8427, 0.2466], ["Al", 0.475, 0.7786, 0.4577], ["O", 0.7758, 0.0753, 0.3856], ["Al", 0.2983, 0.7178, 0.255], ["Al", 0.8203, 0.2391, 0.6961], ["N", 0.3076, 0.9081, 0.5563], ["Al", 0.7849, 0.957, 0.343], ["N", 0.9279, 0.6676, 0.7192], ["Al", 0.6119, 0.0448, 0.401], ["O", 0.5732, 0.737, 0.4949], ["O", 0.4189, 0.6944, 0.4039], ["O", 0.4526, 0.0471, 0.7589], ["Al", 0.1806, 0.3855, 0.5011], ["N", 0.5401, 0.4594, 0.504], ["Al", 0.3524, 0.0402, 0.706], ["N", 0.0855, 0.4047, 0.9063], ["Al", 0.9579, 0.7808, 0.5106], ["O", 0.0757, 0.2239, 0.524], ["H", 0.7838, 0.0334, 0.2528], ["H", 0.8468, 0.3527, 0.2087], ["H", 0.4746, 0.2731, 0.2883], ["H", 0.1115, 0.6778, 0.1903], ["H", 0.7993, 0.8587, 0.8757], ["H", 0.2681, 0.0709, 0.8595], ["H", 0.0175, 0.4324, 0.916], ["H", 0.1768, 0.4777, 0.9183]]}, "definitions": "The barrier for holes is the channel's valence edge less the insulator's, and that for electrons is the insulator's conduction edge less the channel's. By our own rule, the glass's valence edge passes over one filled level for every 20 anions, which in oxides usually puts it 0.2 to 0.7 eV under the highest, and with nitrogen can put it further. Its conduction edge passes over up to as many empty levels that are spread over fewer than ten atoms.", "run_times": ["r²SCAN and HSE06 on the channel in our DFT code, 2 runs (3 to 12 atoms): 24 to 45 s each on 16 vCPUs (AMD EPYC, Intel Xeon).", "melt, quench and vibrations of the glass with PET-MAD, 6 runs (132 atoms): 2,852 to 2,933 s each on 4 vCPUs (AMD EPYC).", "r²SCAN relaxation of the glass in our DFT code, 6 runs (132 atoms): 133 to 817 s each on 16 vCPUs (AMD EPYC, Intel Xeon).", "levels of the glass in our DFT code, once with HSE06 and twice with dielectric-dependent PBE0, 6 runs (132 atoms): 118 to 254 s each on 16 vCPUs (AMD EPYC, Intel Xeon).", "melt and quench of the film with PET-MAD, 16 runs (174 atoms): 2,752 to 4,100 s each on 4 vCPUs (AMD EPYC).", "relaxation of the sheet on the film with PET-MAD and D3, 16 runs (210 atoms): 309 to 1,472 s each on 4 vCPUs (AMD EPYC, Intel Xeon).", "r²SCAN+rVV10 relaxation of the stack in our DFT code, 16 runs (210 atoms): 64 to 132 s each on 16 vCPUs (AMD EPYC, Intel Xeon)."]}